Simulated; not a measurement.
{"formula": "CsH", "space_group": "Fm-3m", "property": "relaxed structure and ground state", "method": {"name": "r²SCAN+D4", "program": "dft", "in_general": "The crystal is relaxed with density functional theory in a plane-wave PAW code, using r²SCAN+D4, with spin. That is r²SCAN, a meta-GGA functional, with the D4 correction for dispersion forces. DFT starts from a learned potential's guess (PET-MAD or PET-OMat) where that lies near the starting structure, and from the starting structure too where the guess goes far. A few collinear magnetic orders are tried wherever a moment survives, and the relaxation keeps the starting symmetry unless such an order lowers it. All this is at 0 K, for perfectly ordered crystals, without zero-point energy, spin–orbit coupling or a Hubbard U. D4 adds an attraction between pairs of atoms, whose strength goes by their elements, their numbers of neighbours and their estimated charges, and a term for triples. For many elements the pairs' strength can change abruptly with the number of neighbours, which put steps of up to 40 meV per atom in the energies of their measured crystals as we scaled the cells. Such steps turned up with Be, Na, Mg, K, Ca, Cr, Mn, Fe, Co, Ni, Rb, Sr, Tc, Ru, Pd, In, Sn, Cs, Ba, Eu, Re, Os, Tl and Pb, though seldom with some of them. Smaller ones, of up to about 7 meV per atom, also turned up with some of the other elements, most often Mo and W."}, "notes": ["The dispersion term of r²SCAN+D4 can change abruptly with an atom's number of neighbours. As we scaled measured crystals' cells, this put steps of up to 5 meV per atom in the energies of some with Cs. We didn't check this crystal or its elements' references for such a step. One could make its cell and energy wrong."], "structure": {"cell": {"a": 6.303}, "sites": [["Cs", "4a", 0, 0, 0], ["H", "4b", 0.5, 0.5, 0.5]], "relaxed_in": "r²SCAN+D4", "starting_structure": "a measured one from the Crystallography Open Database", "before_relaxation": {"space_group": "Fm-3m", "cell": {"a": 6.376}, "sites": [["Cs", "4a", 0, 0, 0], ["H", "4b", 0.5, 0.5, 0.5]]}}, "values": {"volume_Å3_per_atom": 31.3, "density_g_per_cm3": 3.55, "formation_energy_eV_per_atom": -0.317, "band_gap_eV": 2.64, "least_direct_gap_eV": 2.64, "magnetic_order": "none"}, "measured": ["Measured at an unlisted temperature: a = 6.376 Å (Wyckoff, Crystal Structures, volume 1, 1963; COD 9008622). The relaxed volume is 3.4% smaller."], "notes_on_the_results": {"notes": ["Relaxed CsH: space group Fm-3m, 2 atoms in the primitive cell, 31.30 Å³ per atom, 3.55 g/cm³", "Neighbours: Cs has 6 H at 3.15 Å [CsH₆ octahedron]. H has 6 Cs at 3.15 Å.", "Formation energy: −0.317 eV per atom, from bcc Cs (space group Im-3m) and H₂ molecules.", "Magnetism: no moments survive from a start with parallel spins.", "Band gap (r²SCAN+D4): 2.64 eV, direct, at L."]}, "run_times": {"this_calculation": ["r²SCAN+D4 single point, 2 runs (2 atoms): 2 s (9×9×9 k-mesh) and 4 s (5×5×5 k-mesh, spin-polarised) on 4 vCPUs (AMD EPYC).", "r²SCAN+D4 relaxation (2 atoms, 5×5×5 k-mesh, 4 steps): 4 s on 4 vCPUs (AMD EPYC).", "r²SCAN+D4 single point with band energies, 3 runs (2 atoms, 5×5×5 k-mesh): from 1 s (bands at 12 k-points) to 2 s (bands at 48 k-points) on 4 vCPUs (AMD EPYC), summing to 4 s.", "Together these used 56 vCPU-seconds."]}}